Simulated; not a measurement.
{"formula": "Sr3Ti2O7", "space_group": "I4/mmm", "property": "surface energy and band edges", "of": {"face": "(1 0 1)", "termination": "half a plane of O, with TiO at 0.37 Å, O at 0.74 Å and Sr at 1.21 Å beneath it as cut"}, "method": {"name": "r²SCAN on a slab, with HSE06 for the band edges that are marked so", "program": "dft", "known_error": "In our tests on ten faces, ionisation energies were on average 0.4 eV off in HSE06 and 0.8 in r²SCAN, and up to 1.1 and 1.7 too low (MgO), and seven faces' affinities 0.3 and 0.4 eV off on average, and up to 0.9 and 1.2; the surface energy is untested."}, "notes": ["The cut leaves half of one plane on each side, and a face that ends in a whole plane can have very different values.", "The cut breaks 24.7 Sr–O (2.65 to 2.77 Å) and 7.4 Ti–O (1.95 to 1.98 Å) bonds per nm², for the two new faces together.", "The slab is bare and stoichiometric. A learned potential (PET-OMat) chose its cut and starting positions, from which r²SCAN relaxed it, with its middle held. A reconstruction may have been missed.", "The remaining notes are on the crystal's structure and ground state.", "The gap in r²SCAN is typically 20 to 30% too narrow, by our tests."], "values": {"surface_energy_J_per_m2": 1.25, "ionisation_energy_eV": 5.33, "electron_affinity_eV": 2.98, "ionisation_energy_hse06_eV": 5.99, "electron_affinity_hse06_eV": 2.55, "gap_at_face_eV": 2.35, "tensile_surface_stress_averaged_over_directions_N_per_m": 0.9, "outer_atoms_move_out_from_slab_middle_A": {"O": -0.14}}, "structure": {"cell": {"a": 3.903, "c": 20.343}, "sites": [["Sr", "2a", 0, 0, 0], ["Sr", "4e", 0, 0, 0.1843], ["Ti", "4e", 0, 0, 0.4024], ["O", "2b", 0, 0, 0.5], ["O", "4e", 0, 0, 0.3065], ["O", "8g", 0, 0.5, 0.0961]], "relaxed_in": "r²SCAN", "starting_structure": "a measured one from the Crystallography Open Database", "slab": {"atoms": 120, "thickness_A": 19.2, "surface_cell": {"a": 7.81, "b": 10.54, "gamma": 100.7}}}, "ground_state": {"method": "r²SCAN", "program": "dft", "energy_above_hull_meV_per_atom": 0, "magnetic_order": "none"}, "notes_on_the_results": {"notes": ["Another cut of this face gives 1.17 J/m²."]}, "run_times": {"this_property": ["The learned potential PET-OMat, first guess at the structure, which DFT may not use (12 atoms): 12 s on 4 vCPUs (Intel Xeon).", "The learned potential PET-OMat, screening and relaxations of candidate slabs, 3 runs (at most 128 atoms): from 49 s (1 face) to 6.4 min (14 faces) on 16 vCPUs, summing to 9.1 min.", "r²SCAN relaxation in a fixed cell, 8 runs (cell with vacuum): from 10 s (24 atoms, 25 k-points, 4 steps) to 29 min (120 atoms, 6 k-points, 11 steps) on 16 vCPUs, summing to 78 min.", "r²SCAN single point, 8 runs: from 8 s (12 atoms, 108 k-points) to 1.9 min (48 atoms, 8 k-points, cell with vacuum) on 4 vCPUs, summing to 5.4 min.", "r²SCAN single point, 7 runs (cell with vacuum): from 27 s (72 atoms, 6 k-points) to 3.0 min (120 atoms, 6 k-points) on 16 vCPUs (AMD EPYC), summing to 11 min.", "r²SCAN single point with band energies, 4 runs (cell with vacuum): from 27 s (36 atoms, 36 k-points, bands at 23 k-points) to 12 min (120 atoms, 6 k-points, bands at 17 k-points) on 16 vCPUs, summing to 24 min.", "r²SCAN single point with band energies, 2 runs (12 atoms, bands at 1 k-point): 5 s (49 k-points) and 6 s (64 k-points) on 4 vCPUs (AMD EPYC).", "HSE06 single point with band energies (12 atoms, 64 k-points, bands at 3 k-points): 5.5 min on 16 vCPUs (AMD EPYC).", "HSE06 single point, 2 runs (cell with vacuum): 80 s (24 atoms, 16 k-points) and 29 min (48 atoms, 9 k-points) on 16 vCPUs (AMD EPYC).", "HSE06 single point, 2 runs (72 atoms, 4 k-points, cell with vacuum): 12 to 13 min each on 32 vCPUs (AMD EPYC).", "Together these used 56 vCPU-hours.", "These runs were for 4 cuts of its faces together."]}}